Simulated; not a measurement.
{"formula": "Y3AlS6", "space_group": "Cmc2_1", "property": "Raman spectrum", "method": {"name": "harmonic modes at Γ, from force constants, Born charges and Raman tensors by perturbation theory in r²SCAN, with Placzek's formula for a powder's areas at 532 nm and 300 K, off resonance", "program": "The DFT code, with our own scripts for the modes, their symmetries and their areas", "known_error": "In our tests on 40 insulators, half of 110 measured Raman lines were met within 1.4%, and nine in ten within 7%; the line of largest area was the one that is measured strongest in 8 of 10 crystals (whose spectra we took from memory), and no efficiency was set against a measured one."}, "notes": ["Strongest means of largest area. Widths aren't calculated, and a narrow line may stand taller.", "Only a few kinds of bond are examined in naming a mode's motion, so it may also stretch others.", "Stability away from Γ wasn't calculated.", "The remaining notes are on the crystal's structure and ground state.", "The gap in r²SCAN is typically 20 to 30% too narrow, by our tests."], "caution": "Some of these results are doubtful; see the notes after them.", "values": {"lines_allowed_by_symmetry": 57, "strongest_line_cm-1": 86, "strongest_line_percent_of_area": 9, "strongest_line_efficiency_1e-9_per_cm_per_sr": 110, "total_efficiency_1e-9_per_cm_per_sr": 1200, "lines": [{"frequency_cm-1": 86, "symmetry": "A1", "area_percent_of_strongest": 100, "kinetic_energy_and_motion": "Y 66%, S 33%"}, {"frequency_cm-1": 89, "symmetry": "B1", "area_percent_of_strongest": 20, "kinetic_energy_and_motion": "Y 82%, S 18%"}, {"frequency_cm-1": 89, "symmetry": "A2", "area_percent_of_strongest": 10, "kinetic_energy_and_motion": "Y 72%, S 24%"}, {"frequency_cm-1": 95, "symmetry": "B2", "area_percent_of_strongest": 3, "kinetic_energy_and_motion": "Y 80%, S 18%"}, {"frequency_cm-1": 96, "symmetry": "A2", "area_percent_of_strongest": 4, "kinetic_energy_and_motion": "Y 81%, S 19%"}, {"frequency_cm-1": 102, "symmetry": "B1", "area_percent_of_strongest": "<1", "kinetic_energy_and_motion": "Y 80%, S 18%"}, {"frequency_cm-1": 109, "symmetry": "A1", "area_percent_of_strongest": 54, "kinetic_energy_and_motion": "Y 78%, S 21%"}, {"frequency_cm-1": 118, "symmetry": "A2", "area_percent_of_strongest": 9, "kinetic_energy_and_motion": "Y 63%, S 24%"}, {"frequency_cm-1": 120, "symmetry": "B2", "area_percent_of_strongest": 9, "kinetic_energy_and_motion": "Y 87%"}, {"frequency_cm-1": 123, "symmetry": "A1", "area_percent_of_strongest": 49, "kinetic_energy_and_motion": "Y 42%, S 41%, Al 17%"}, {"frequency_cm-1": 124, "symmetry": "A2", "area_percent_of_strongest": "<1", "kinetic_energy_and_motion": "Y 75%, S 24%"}, {"frequency_cm-1": 136, "symmetry": "B2", "area_percent_of_strongest": 4, "kinetic_energy_and_motion": "S 48%, Y 32%, Al 20%; shifts AlS₄ groups"}, {"frequency_cm-1": 139, "symmetry": "A1", "area_percent_of_strongest": 46, "kinetic_energy_and_motion": "S 50%, Y 40%"}, {"frequency_cm-1": 142, "symmetry": "B1", "area_percent_of_strongest": 9, "kinetic_energy_and_motion": "S 51%, Y 26%, Al 23%"}, {"frequency_cm-1": 143, "symmetry": "B2", "area_percent_of_strongest": 5, "kinetic_energy_and_motion": "Y 74%, S 25%"}, {"frequency_cm-1": 144, "symmetry": "A2", "area_percent_of_strongest": 2, "kinetic_energy_and_motion": "S 51%, Y 37%"}, {"frequency_cm-1": 169, "symmetry": "B2", "area_percent_of_strongest": 4, "kinetic_energy_and_motion": "S 44%, Y 33%, Al 23%"}, {"frequency_cm-1": 169, "symmetry": "A1", "area_percent_of_strongest": 13, "kinetic_energy_and_motion": "Y 64%, S 35%"}, {"frequency_cm-1": 176, "symmetry": "A1", "area_percent_of_strongest": 26, "kinetic_energy_and_motion": "S 87%"}, {"frequency_cm-1": 176, "symmetry": "B1", "area_percent_of_strongest": 10, "kinetic_energy_and_motion": "S 88%; stretches Y–S"}, {"frequency_cm-1": 181, "symmetry": "A2", "area_percent_of_strongest": "<1", "kinetic_energy_and_motion": "S 83%; stretches Y–S"}, {"frequency_cm-1": 184, "symmetry": "B1", "area_percent_of_strongest": 32, "kinetic_energy_and_motion": "S 52%, Y 47%"}, {"frequency_cm-1": 199, "symmetry": "A1", "area_percent_of_strongest": 7, "kinetic_energy_and_motion": "S 52%, Y 31%, Al 16%"}, {"frequency_cm-1": 201, "symmetry": "A2", "area_percent_of_strongest": 15, "kinetic_energy_and_motion": "S 86%; turns AlS₄ groups"}, {"frequency_cm-1": 205, "symmetry": "B1", "area_percent_of_strongest": "<1", "kinetic_energy_and_motion": "S 77%, Y 22%; stretches Y–S"}, {"frequency_cm-1": 209, "symmetry": "B2", "area_percent_of_strongest": 9, "kinetic_energy_and_motion": "Y 64%, S 33%; stretches Y–S"}, {"frequency_cm-1": 209, "symmetry": "A1", "area_percent_of_strongest": 27, "kinetic_energy_and_motion": "S 69%, Y 29%; stretches Y–S"}, {"frequency_cm-1": 216, "symmetry": "B1", "area_percent_of_strongest": 35, "kinetic_energy_and_motion": "S 85%; stretches Y–S"}, {"frequency_cm-1": 220, "symmetry": "B2", "area_percent_of_strongest": 14, "kinetic_energy_and_motion": "S 83%, Y 17%; turns AlS₄ groups"}, {"frequency_cm-1": 222, "symmetry": "A2", "area_percent_of_strongest": 14, "kinetic_energy_and_motion": "S 94%; stretches Y–S"}, {"frequency_cm-1": 226, "symmetry": "B1", "area_percent_of_strongest": 11, "kinetic_energy_and_motion": "S 82%, Y 17%; stretches Y–S"}, {"frequency_cm-1": 228, "symmetry": "B1", "area_percent_of_strongest": 36, "kinetic_energy_and_motion": "S 80%, Y 20%; stretches Y–S"}, {"frequency_cm-1": 229, "symmetry": "B2", "area_percent_of_strongest": 64, "kinetic_energy_and_motion": "S 83%, Y 17%; stretches Y–S"}, {"frequency_cm-1": 230, "symmetry": "A1", "area_percent_of_strongest": 24, "kinetic_energy_and_motion": "S 61%, Y 38%; stretches Y–S"}, {"frequency_cm-1": 230, "symmetry": "A2", "area_percent_of_strongest": 2, "kinetic_energy_and_motion": "S 76%, Y 23%; stretches Y–S"}, {"frequency_cm-1": 235, "symmetry": "A2", "area_percent_of_strongest": 3, "kinetic_energy_and_motion": "S 95%"}, {"frequency_cm-1": 238, "symmetry": "A1", "area_percent_of_strongest": 50, "kinetic_energy_and_motion": "S 79%, Y 20%; stretches Y–S"}, {"frequency_cm-1": 244, "symmetry": "B2", "area_percent_of_strongest": 28, "kinetic_energy_and_motion": "S 78%; stretches Y–S"}, {"frequency_cm-1": 252, "symmetry": "A1", "area_percent_of_strongest": 88, "kinetic_energy_and_motion": "S 87%; stretches Y–S"}, {"frequency_cm-1": 252, "symmetry": "B2", "area_percent_of_strongest": 42, "kinetic_energy_and_motion": "S 89%; stretches Y–S"}, {"frequency_cm-1": 261, "symmetry": "A2", "area_percent_of_strongest": 11, "kinetic_energy_and_motion": "S 87%; bends AlS₄ groups"}, {"frequency_cm-1": 264, "symmetry": "B1", "area_percent_of_strongest": 14, "kinetic_energy_and_motion": "S 79%, Y 17%; stretches Y–S"}, {"frequency_cm-1": 268, "symmetry": "B2", "area_percent_of_strongest": 3, "kinetic_energy_and_motion": "S 92%"}, {"frequency_cm-1": 275, "symmetry": "A1", "area_percent_of_strongest": 15, "kinetic_energy_and_motion": "S 83%; bends AlS₄ groups"}, {"frequency_cm-1": 298, "symmetry": "B2", "area_percent_of_strongest": 6, "kinetic_energy_and_motion": "S 87%; bends AlS₄ groups"}, {"frequency_cm-1": 303, "symmetry": "B1", "area_percent_of_strongest": 3, "kinetic_energy_and_motion": "S 88%; stretches Y–S"}, {"frequency_cm-1": 329, "symmetry": "A1", "area_percent_of_strongest": 9, "kinetic_energy_and_motion": "S 88%; stretches Y–S"}, {"frequency_cm-1": 335, "symmetry": "A2", "area_percent_of_strongest": 39, "kinetic_energy_and_motion": "S 95%; stretches Y–S"}, {"frequency_cm-1": 347, "symmetry": "B2", "area_percent_of_strongest": 1, "kinetic_energy_and_motion": "S 96%; stretches Y–S"}, {"frequency_cm-1": 350, "symmetry": "A1", "area_percent_of_strongest": 65, "kinetic_energy_and_motion": "S 96%; stretches Al–S symmetrically"}, {"frequency_cm-1": 351, "symmetry": "B2", "area_percent_of_strongest": 6, "kinetic_energy_and_motion": "S 93%; stretches Al–S"}, {"frequency_cm-1": 410, "symmetry": "B2", "area_percent_of_strongest": 5, "kinetic_energy_and_motion": "Al 56%, S 44%; stretches Al–S antisymmetrically"}, {"frequency_cm-1": 424, "symmetry": "A1", "area_percent_of_strongest": 5, "kinetic_energy_and_motion": "Al 58%, S 41%; stretches Al–S antisymmetrically"}, {"frequency_cm-1": 428, "symmetry": "B1", "area_percent_of_strongest": 2, "kinetic_energy_and_motion": "Al 56%, S 44%; stretches Al–S antisymmetrically"}, {"frequency_cm-1": 442, "symmetry": "A2", "area_percent_of_strongest": 8, "kinetic_energy_and_motion": "Al 57%, S 42%; stretches Al–S antisymmetrically"}, {"frequency_cm-1": 455, "symmetry": "A1", "area_percent_of_strongest": 6, "kinetic_energy_and_motion": "Al 63%, S 37%; stretches Al–S antisymmetrically"}, {"frequency_cm-1": 465, "symmetry": "B2", "area_percent_of_strongest": 3, "kinetic_energy_and_motion": "Al 64%, S 35%; stretches Al–S antisymmetrically"}], "optical_modes_by_where_symmetry_allows_them": {"Raman": "13A2", "Raman and infrared": "16A1 + 12B1 + 16B2"}, "mean_electronic_permittivity": 5.68}, "structure": {"cell": {"a": 10.691, "b": 13.279, "c": 6.44}, "sites": [["Y", "4a", 0, 0.0988, 0], ["Y", "8b", 0.1846, 0.3997, 0.0864], ["Al", "4a", 0, 0.2995, 0.6271], ["S", "4a", 0, 0.2837, 0.2795], ["S", "4a", 0, 0.4575, 0.7654], ["S", "8b", 0.1627, 0.0296, 0.2924], ["S", "8b", 0.1635, 0.2333, 0.7988]], "relaxed_in": "r²SCAN", "starting_structure": "a calculated one from the Alexandria database"}, "ground_state": {"method": "r²SCAN", "program": "dft", "energy_above_hull_meV_per_atom": 0, "magnetic_order": "none"}, "notes_on_the_results": {"notes": ["The line at 252 cm⁻¹ is 88% as strong as the strongest, so a small error could make them change places.", "In the vibration at 86 cm⁻¹, with the largest move of an atom taken as 0.1 Å, the first-order changes of length include −0.02 to +0.11 Å for Y–S (2.67 to 3.04 Å long, and changing most at 3.04).", "For the three strongest lines, the sites with at least 15% of the kinetic energy are: Y1 (56%) and S3 (22%) in the A1 line at 86 cm⁻¹; S4 (60%) and S3 (26%) in the A1 line at 252 cm⁻¹; S4 (41%), S1 (33%) and S2 (21%) in the A1 line at 350 cm⁻¹. An element's sites are numbered in the structure's order.", "With a least direct gap of only 2.64 eV in r²SCAN, the Raman strengths are rough, and in our test a gap of 1.2 eV gave ZnO the wrong strongest line. They grow fast as a gap narrows, so any error in the gap shows in them, and a laser of 2.33 eV that is near the real gap, or above it, gives other strengths, by resonance.", "Polar modes are given at their transverse frequencies, with only the Raman area that is scattered within about 15 cm⁻¹ of those. Their longitudinal and oblique waves scatter at other frequencies, up to 484 cm⁻¹, and are left out of the lines, the total and the shares."]}, "run_times": {"this_property": ["r²SCAN DFPT Γ-point phonons, permittivity and Born charges with their ground state (20 atoms, 48 k-points, further k-points of its own for the field's response): 93 s on 16 vCPUs (AMD EPYC).", "r²SCAN DFPT Raman tensors and χ⁽²⁾ with their ground state (20 atoms, 36 k-points, further k-points of its own for the field's response): 2.5 min on 16 vCPUs (AMD EPYC).", "Together these used 65 vCPU-minutes."]}}